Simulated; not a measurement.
{"formula": "MoSi2", "space_group": "Pnma", "property": "surface energy and work function", "of": {"face": "(1 0 2)", "termination": "Si, with 2 Si at 0.42 Å beneath it as cut"}, "method": {"name": "r²SCAN on a slab", "program": "dft", "known_error": "In our r²SCAN tests, work functions were 0.2 eV too low on average and up to 0.7 (37 faces of 16 crystals), and five elements' mean surface energies within 21% of measurement; compounds' are untested."}, "notes": ["The surface stress is rough: in our test on one face of a metal, it went from 0.8 to 1.9 N/m with the mesh and the thickness.", "The cut breaks 24.5 Mo–Si (2.52 to 2.71 Å), 16.3 Si–Si (2.42 to 2.75 Å) and 4.1 Mo–Mo (3.28 Å) bonds per nm², for the two new faces together.", "The slab is bare and stoichiometric. A learned potential (PET-OMat) chose its cut and starting positions, from which r²SCAN relaxed it. A reconstruction may have been missed, and no other thickness was tried."], "caution": "Some of these results are doubtful; see the notes after them.", "structure": {"cell": {"a": 6.05, "b": 3.333, "c": 8.376}, "sites": [["Mo", "4c", 0.2487, 0.25, 0.1739], ["Si", "4c", 0.3649, 0.25, 0.4627], ["Si", "4c", 0.4331, 0.25, 0.8789]], "relaxed_in": "r²SCAN", "starting_structure": "a calculated one from the Alexandria database", "slab": {"atoms": 36, "thickness_A": 10.3, "surface_cell": {"a": 3.33, "b": 14.72, "gamma": 90.0}}}, "values": {"surface_energy_J_per_m2": 2.13, "work_function_eV": 4.53, "tensile_surface_stress_averaged_over_directions_N_per_m": 1.9, "outer_atoms_move_out_from_slab_middle_A": {"Si": -0.42}}, "measured": ["Measured on MoSi2 (I4/mmm): work function 4.5 eV.", "Measured on MoSi2 (I4/mmm): work function 4.73 eV."], "ground_state": {"method": "r²SCAN", "program": "dft", "energy_above_hull_meV_per_atom": 8, "magnetic_order": "none"}, "notes_on_the_results": {"notes": ["Relaxing forms new Si–Si bonds of 2.42 Å in place of severed ones.", "It moves Si atoms by up to 1.8 Å, so the values are of a face that has rearranged, and may no longer end as it was cut.", "The remaining notes are on the crystal's structure and ground state.", "The crystal lies 8 meV per atom above another structure of this formula, a measured one (COD 1010282) in space group I4/mmm."]}, "run_times": {"this_property": ["The learned potential PET-OMat, first guess at the structure, which DFT may not use (12 atoms): 11 s on 4 vCPUs (AMD EPYC).", "The learned potential PET-OMat, screening and relaxations of candidate slabs, 4 runs: from 33 s (at most 112 atoms, 1 face) to 5.4 min (at most 112 atoms, 13 faces) on 16 vCPUs, summing to 7.8 min.", "r²SCAN relaxation in a fixed cell, 3 runs (cell with vacuum): from 20 s (24 atoms, 55 k-points, 6 steps) to 30 s (36 atoms, 33 k-points, 5 steps) on 16 vCPUs (AMD EPYC), summing to 73 s.", "r²SCAN single point, 6 runs: from 11 s (12 atoms, 1,224 k-points) to 41 s (36 atoms, 68 k-points, cell with vacuum) on 16 vCPUs (AMD EPYC), summing to 2.1 min.", "Together these used 3.0 vCPU-hours.", "These runs were for 3 cuts of its faces together."]}}